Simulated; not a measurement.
{"formula": "K3B6O10Br", "space_group": "R3m", "property": "point defect", "of": {"defect": "interstitial Br"}, "method": {"name": "r²SCAN supercell at one k-point, searched from several starting structures in PBEsol, corrected for its size, and set against HSE06's band edges", "program": "VASP 6.6.1, with our DFT code for the band edges and the permittivity, and pydefect 0.10.1 for the correction"}, "notes": ["Charges from +1 to −1 were calculated, in a supercell of 80 atoms whose images lie 10.1 Å apart. There, at one mean-value k-point, away from Γ, VASP relaxed twelve defect structures with PBEsol, and then, with r²SCAN, the best at each charge that the defect held. A relaxation stops, often at its first step in the second functional, once it is predicted to gain under 4 meV more in the first or 8 meV in the second, and that gain is counted. One that runs out of steps may have up to 50 meV left. The size correction (after Kumagai and Oba) uses a static permittivity of 4.9 to 5.1 by axis.", "The remaining notes are on the crystal's structure and ground state.", "The gap in r²SCAN is typically 20 to 30% too narrow, by our tests."], "caution": "Some of these results are doubtful; see the notes after them.", "values": {"host_band_gap_eV": 6.65, "stable_charges": [1, 0, -1], "transition_levels": [{"charges": "+1/0", "above_valence_band_eV": 2.02, "below_conduction_band_eV": 4.63}, {"charges": "0/-1", "above_valence_band_eV": 2.96, "below_conduction_band_eV": 3.69}], "formation_energy_with_fermi_level_at_valence_band_top_eV": {"+1": 1.06, "0": 3.08, "-1": 6.05}, "formation_energy_with_fermi_level_in_mid_gap_eV": 2.72, "growth_for_these_energies": {"favours_the_defect": "most", "chemical_potentials_from_elements_at_0_K_eV": {"Br": -1.08}, "in_equilibrium_with": ["Br₂ gas at 1000 K and 1 bar"]}, "opposite_growth": {"chemical_potentials_from_elements_at_0_K_eV": {"Br": -2.88}, "in_equilibrium_with": ["solid KBr from the Materials Project", "solid K₂B₄O₇ from the Materials Project", "solid B₆O from the Materials Project"], "adds_to_formation_energy_eV": 1.8}, "unpaired_electrons": {"+1": 0, "0": 1, "-1": 0}, "capture_of_a_carrier": {"charge_before": 0, "captures": "electron", "zero_phonon_line_eV": 3.69, "relaxation_energy_eV": 1.62, "mean_phonon_energy_meV": 46, "huang_rhys_factor": 34.9, "classical_barrier_to_nonradiative_capture_eV": 0.66, "emission_peak_if_radiative_eV": 2.07, "emission_width_at_300_K_eV": 0.76}}, "structure": {"cell": {"a": 10.114, "c": 8.859}, "sites": [["K", "9b", 0.1527, 0.8473, 0], ["B", "9b", 0.1501, 0.8499, 0.5538], ["B", "9b", 0.2461, 0.7539, 0.3359], ["O", "3a", 0, 0, 0.6624], ["O", "9b", 0.2222, 0.7778, 0.4928], ["O", "18c", 0.1002, 0.4328, 0.2572], ["Br", "3a", 0, 0, 0.2205]], "relaxed_in": "r²SCAN", "starting_structure": "a measured one from the Crystallography Open Database"}, "ground_state": {"method": "r²SCAN", "program": "our DFT code", "energy_above_hull_meV_per_atom": 0, "magnetic_order": "none"}, "notes_on_the_results": {"notes": ["Aligned by the mean electrostatic potential, HSE06's valence-band top lies 0.49 eV below r²SCAN's, and its conduction-band bottom 0.23 eV above r²SCAN's, whose gap is 5.93 eV with the supercell's settings. Unless it is said below, a deep level stays put while those edges move, so its depth changes by that edge's shift.", "At a charge of −1, it has 3 K at 2.90 to 2.96 Å, 5 O at 2.90 to 3.45 Å, 1 B at 2.95 Å and 1 Br at 3.02 Å, and one Br atom has moved 1.5 Å away from it. At a charge of 0, with one unpaired electron and 88% of the atoms' spin on two Br, it has 1 Br at 2.64 Å, 1 O at 2.74 Å, 3 K at 2.97 to 3.21 Å and 1 B at 3.07 Å, and one Br atom has moved 1.2 Å away from it. At a charge of +1, it has 1 Br at 2.34 Å and 1 O at 2.53 Å, and one Br atom has moved 1.0 Å away from it.", "From its element at 0 K, whatever else that would form, it costs 1.08 eV less.", "At a charge of 0 the defect can capture an electron from the conduction-band bottom, which frees 3.69 eV. The atoms then move, by 6.6 amu^½ Å in mass-weighted distance, and give 1.62 eV to phonons, so the emission peaks at 2.07 eV. Of that relaxation, 0.39 eV is the correction for the cell's size, mostly for the ions' polarisation beyond it. The motion and its forces are only those within the cell. By the forces that set off that motion, the phonons' mean energy is 46 meV, and so the Huang–Rhys factor is 35. That makes the band 0.65 eV wide at half its height in the cold, and 0.76 eV at 300 K. The two states' parabolas cross 0.66 eV up, which is the classical barrier to capture without light. Any error in HSE06's gap passes into these energies. Stiff modes rule the phonons' mean energy, so the Huang–Rhys factor is a lower bound. The electron is taken from its band's edge, though by this method it first traps itself in this crystal, by 0.92 eV, which would lower the zero-phonon line by as much. In our tests in GaN, this method's emission peaks were 0.15 to 0.9 eV too low.", "Br₂ and O₂ are taken as no richer than at 1000 K and 1 bar, and all else is at 0 K. With the Fermi level less than 0.60 eV below the conduction-band bottom its energy is below zero, so it would form until it had pushed the Fermi level back.", "Each charge's spin was chosen at a k-point that splits degenerate levels, and in PBEsol unless another came close there, so a higher one may be the true one. Only its likeliest places were calculated, so a lower one may have been missed. Only the nearest neighbours are listed, so longer bonds may be left out. HSE06 often makes so wide a gap too narrow, by a few tenths of an eV or, in the widest, by over 2 eV, so levels may lie further from one edge or both than is given, and one just inside the true gap may be missed. The edges' error also passes into the formation energies of charged states, and of those with a shallow or localised carrier."], "on_the_method": {"known_error": "This sort of defect wasn't checked systematically, but donors' levels deeper than 0.1 eV were 0.4 eV from measured ones on average, and anion vacancies' 0.6 eV; formation energies were 0.5 eV off for Schottky and Frenkel pairs, nearly all in halides, and a like calculation of neutral oxygen vacancies was 0.8 eV off."}}, "run_times": {"this_property": ["Our DFT code, r²SCAN single point (20 atoms, 54 k-points): 11 s on 4 vCPUs (AMD EPYC).", "Our DFT code, HSE06 single point (20 atoms, 3×3×3 k-mesh): 18 s on 16 vCPUs (Intel Xeon).", "Our DFT code, r²SCAN single point with band energies (20 atoms, 100 k-points, bands at 4 k-points): 15 s on 4 vCPUs (Intel Xeon).", "Our DFT code, r²SCAN DFPT Γ-point phonons, permittivity and Born charges with their ground state (20 atoms, 54 k-points, further k-points of its own for the field's response): 35 s on 16 vCPUs (AMD EPYC).", "pydefect, finite-size charge corrections, 14 runs: 2 to 4 s each on 4 vCPUs, summing to 37 s.", "Its runs, timed or not, include those on the perfect crystal, and any on an element, but not those behind its hull of competing phases."]}}